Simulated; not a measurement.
{"formula": "PdF2", "space_group": "P2_1/c", "property": "spin–orbit splittings at the band edges", "method": {"name": "r²SCAN with spin–orbit coupling", "program": "dft", "known_error": "In our tests on 11 semiconductors with no atom heavier than tellurium, r²SCAN's split-off energies were typically 5% under the measured ones (in Carrier and Wei, arXiv:cond-mat/0403409), while its gaps are usually too narrow, and its spin splittings have had only one test against measurement (Sakano et al., arXiv:1205.3005)."}, "notes": ["The bands, and so the gap, were made self-consistent with spin–orbit coupling, with no atom moved.", "The crystal has an inversion, which with time reversal keeps every level twofold, so no band's spins are split.", "Coordinates of k are in the reciprocal axes of the conventional cell."], "caution": "The crystal's structure or ground state is in some doubt; see the notes after the results.", "values": {"r²SCAN_gap_without_the_coupling_eV": 1.0, "r²SCAN_gap_with_the_coupling_eV": 0.95, "valence_top_at": "Γ", "conduction_bottom_at": "near k = (0.36, 0, 0.07)", "valence_spin_splitting_meV": 0, "valence_spin_splitting_coefficient_α_eV_Å": 0, "conduction_spin_splitting_meV": 0, "conduction_spin_splitting_coefficient_α_eV_Å": 0}, "structure": {"cell": {"a": 4.305, "b": 8.613, "c": 5.325, "beta": 113.16}, "sites": [["Pd", "4e", 0.2626, 0.13, -0.0116], ["F", "4e", -0.0313, 0.7053, 0.278], ["F", "4e", 0.4917, 0.043, 0.7579]], "relaxed_in": "r²SCAN", "starting_structure": "a calculated one from the Open Quantum Materials Database"}, "ground_state": {"method": "r²SCAN", "program": "dft", "energy_above_hull_meV_per_atom": 113, "magnetic_order": "none"}, "notes_on_the_results": {"notes": ["Without the coupling, neither edge is a threefold level that lies clear of the other bands, so no split-off energy is given.", "The remaining notes are on the crystal's structure and ground state.", "The crystal's relaxation moved far from the starting structure.", "The crystal lies 113 meV per atom above another structure of this formula, a measured one (COD 1008246) in space group Pa-3.", "Another structure of this formula, a measured one (COD 2310524) in space group P4_2/mnm, lies 111 meV per atom below the crystal.", "In our tests on compounds of Rh, Ir, Pd, Pt or Au with oxygen or a halogen, so narrow a gap in r²SCAN was typically 45 to 65% narrower than HSE06's, which may itself be too wide."]}, "run_times": {"this_property": ["r²SCAN+SOC single point with band energies (12 atoms, 60 k-points, with a search for the band edges over many further k-points): 10 s on 16 vCPUs (Intel Xeon)."]}}